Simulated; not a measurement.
{"formula": "ThCN", "space_group": "C2/m", "property": "spin–orbit splittings at the band edges", "method": {"name": "r²SCAN with spin–orbit coupling", "program": "dft", "known_error": "In our tests on 11 semiconductors with no atom heavier than tellurium, r²SCAN's split-off energies were typically 5% under the measured ones (in Carrier and Wei, arXiv:cond-mat/0403409), while its gaps are usually too narrow, and its spin splittings have had only one test against measurement (Sakano et al., arXiv:1205.3005)."}, "notes": ["The bands, and so the gap, were made self-consistent with spin–orbit coupling, with no atom moved.", "The crystal has an inversion, which with time reversal keeps every level twofold, so no band's spins are split.", "Coordinates of k are in the reciprocal axes of the conventional cell.", "The remaining notes are on the crystal's structure and ground state.", "The gap in r²SCAN is typically 20 to 30% too narrow, by our tests."], "structure": {"cell": {"a": 7.004, "b": 3.966, "c": 7.352, "beta": 94.67}, "sites": [["Th", "4i", 0.1811, 0, 0.1997], ["C", "4i", 0.4647, 0, 0.5756], ["N", "4i", 0.1543, 0, 0.8774]], "relaxed_in": "r²SCAN", "starting_structure": "a calculated one from the Materials Project"}, "values": {"r²SCAN_gap_without_the_coupling_eV": 1.64, "r²SCAN_gap_with_the_coupling_eV": 1.56, "valence_top_at": "near k = (0.01, 0.65, −0.02)", "conduction_bottom_at": "zone-boundary point k = (0, 0, 0.5)", "valence_spin_splitting_meV": 0, "valence_spin_splitting_coefficient_α_eV_Å": 0, "conduction_spin_splitting_meV": 0, "conduction_spin_splitting_coefficient_α_eV_Å": 0}, "ground_state": {"method": "r²SCAN", "program": "dft", "energy_above_hull_meV_per_atom": 30, "magnetic_order": "none"}, "notes_on_the_results": {"notes": ["Without the coupling, neither edge is a threefold level that lies clear of the other bands, so no split-off energy is given."]}, "run_times": {"this_property": ["r²SCAN+SOC single point with band energies (6 atoms, 96 k-points, with a search for the band edges over many further k-points): 9 s on 16 vCPUs (AMD EPYC)."]}}